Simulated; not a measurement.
{"formula": "FeSi", "space_group": "P2_13", "property": "relaxed structure and ground state", "method": {"name": "HSEsol", "program": "dft", "in_general": "The crystal is relaxed with density functional theory in a plane-wave PAW code, using HSEsol, a hybrid of PBEsol with a quarter of exact exchange at short range, with spin. DFT starts from a learned potential's guess (PET-MAD or PET-OMat) where that lies near the starting structure, and from the starting structure too where the guess goes far. A few collinear magnetic orders are tried wherever a moment survives, and the relaxation keeps the starting symmetry unless such an order lowers it. All this is at 0 K, for perfectly ordered crystals, without zero-point energy, spin–orbit coupling, a Hubbard U or long-range dispersion forces. Here r²SCAN relaxes each crystal first and searches its magnetic orders. HSEsol then relaxes it again on a coarser k-mesh, and its energy is corrected to the usual mesh by the change that r²SCAN shows between the two. In HSE06, where we tested it, that leaves an error of about 2 meV per atom in an insulator, and up to 20 in a metal. Where both functionals give a crystal no moments and a gap of over 0.15 eV, and r²SCAN shows that the coarser mesh displaces its structure, that is corrected in the same way.", "caveats": ["HSEsol keeps HSE06's screening length, which HSE06's authors chose partly by its agreement with 13 solids' measured band gaps, and this crystal may have been among them."]}, "caution": "Some of these results are doubtful; see the notes after them.", "structure": {"cell": {"a": 4.452}, "sites": [["Fe", "4a", 0.111, 0.111, 0.111], ["Si", "4a", 0.404, 0.404, 0.404]], "relaxed_in": "HSEsol", "starting_structure": "a calculated one from the Materials Project", "before_relaxation": {"space_group": "P2_13", "cell": {"a": 4.402}, "sites": [["Fe", "4a", 0.1131, 0.1131, 0.1131], ["Si", "4a", 0.4087, 0.4087, 0.4087]]}}, "values": {"volume_Å3_per_atom": 11.03, "density_g_per_cm3": 6.32, "formation_energy_eV_per_atom": -0.192, "band_gap_eV": 0.29, "least_direct_gap_eV": 0.38, "magnetic_order": "antiferromagnetic", "net_spin_moment_μB_per_formula_unit": 0.0, "largest_atomic_spin_moment_μB": 1.88}, "notes_on_the_results": {"notes": ["Relaxed FeSi: space group P2_13, 8 atoms in the primitive cell, 11.03 Å³ per atom, 6.32 g/cm³", "Neighbours: Fe has 7 Si (1 at 2.26, 3 at 2.35 and 3 at 2.47 Å) and 6 Fe at 2.73 Å. Si has 7 Fe (1 at 2.26, 3 at 2.35 and 3 at 2.47 Å). The shortest Si–Si distance is 2.75 Å.", "Formation energy: −0.192 eV per atom, from ferromagnetic bcc Fe (space group Im-3m) and Si (space group Fd-3m).", "Magnetism: antiferromagnetic, with no net moment. Spins are opposed in 1/3 of the Fe–Fe pairs at 2.73 Å. The moments within atomic spheres, whose radii are about 0.4 of each atom's shortest bond and so grow with it, are Fe ±1.88 and ±1.80; Si ±0.10 and 0.00 μB. This order is the lowest that a search in r²SCAN found from 14 collinear starts. HSEsol didn't give both parallel and opposed spins in states that can be compared, so no energy between orders is given. In r²SCAN itself, the best order with opposed spins lies 1.9 meV per Fe below parallel spins.", "A second start, with a U on the open shells, didn't converge in at least one of the states that were compared. So a lower state may have been missed, which can lie 0.2 eV per atom below this one. The d or f electrons can settle in several states. Started with a U on them, they end 65 meV per atom lower than from the usual start, before HSEsol moves any atom, and that state is given. The U itself isn't in the result.", "This state strains the crystal by up to 2.2% and shifts atoms by up to 0.09 Å, which is averaged out in the structure above.", "HSEsol began from r²SCAN's result, and ran on a coarser k-mesh. r²SCAN makes this crystal a metal, unlike HSEsol, so it can't correct the energy for that mesh, which may leave it off by a few meV per atom.", "r²SCAN had relaxed the crystal to 10.97 Å³ per atom.", "Band gap (HSEsol): 0.29 eV, indirect. The least direct gap is 0.38 eV. That is in the zone of the magnetic cell, which is twice as large as the crystal's primitive cell and folds its bands. On this structure r²SCAN has no gap."]}, "run_times": {"this_calculation": ["r²SCAN single point, 10 runs: from 7 s (8 atoms, 128 k-points) to 1.7 min (8 atoms, 432 k-points, spin-polarised, light settings) on 4 vCPUs, summing to 4.9 min.", "r²SCAN single point, 16 runs (spin-polarised): from 12 s (8 atoms, 432 k-points, light settings) to 2.2 min (16 atoms, 216 k-points, light settings) on 16 vCPUs, summing to 18 min.", "r²SCAN relaxation, 9 runs (spin-polarised): from 19 s (8 atoms, 432 k-points, 6 steps) to 6.3 min (16 atoms, 180 k-points, 10 steps) on 16 vCPUs (Intel Xeon), summing to 28 min.", "r²SCAN relaxation (8 atoms, 432 k-points, 6 steps): 95 s on 4 vCPUs (Intel Xeon).", "HSEsol single point, 8 runs: from 20 s (8 atoms, 128 k-points) to 24 min (16 atoms, 64 k-points, spin-polarised) on 16 vCPUs, summing to 42 min.", "HSEsol single point, with its SCF unconverged, 2 runs (8 atoms, 128 k-points, spin-polarised): 16 to 66 s each on 16 vCPUs (AMD EPYC).", "HSEsol relaxation, 2 runs: 99 s (8 atoms, 128 k-points, 5 steps) and 22 min (16 atoms, 64 k-points, spin-polarised, 6 steps) on 16 vCPUs.", "HSEsol relaxation, with its SCF unconverged, 2 runs (8 atoms, 128 k-points, spin-polarised): 22 to 28 s each on 16 vCPUs.", "r²SCAN single point with band energies (16 atoms, 504 k-points, bands at 354 k-points, spin-polarised): 1.9 min on 16 vCPUs (AMD EPYC).", "HSEsol single point with band energies, 3 runs (16 atoms, 90 k-points, spin-polarised): from 7.0 min (bands at 6 k-points) to 10 min (bands at 10 k-points) on 16 vCPUs (AMD EPYC), summing to 26 min.", "Together these used 38 vCPU-hours."]}}